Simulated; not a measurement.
{"formula": "ScMgCu", "space_group": "P-62m", "property": "relaxed structure and formation energy", "method": {"name": "r²SCAN", "program": "dft", "known_error": "On alloys and other crystals with few anions or none in our tests, it missed measured formation enthalpies by 0.05 eV per atom and volumes by 1.5% on average. Its competing phases and elements may have used any of our builds. Put on one zero, their energies agreed within 0.13 meV per atom in nine of ten, but about one magnetic run in fifty ended in another state."}, "notes": ["A learned potential took the relaxation's first steps, and DFT finished it. No distortion of lower symmetry was looked for, except any that an order of spins or orbitals brings, so the crystal may be unstable against one.", "The hull is built from a list of measured and predicted phases of these elements, in the same method. Most of those were relaxed by a learned potential and then loosely by DFT, which in a few left the potential's cell as it was.", "In our tests the cohesive energies of 22 transition metals missed by 0.4 eV per atom on average, and a compound carries its elements' errors in proportion.", "The states at the Fermi level are averaged over about 0.1 eV.", "A label such as Cu1 counts that element's sites, in the structure's order.", "The formation energy is relative to hcp Sc (ferromagnetic in r²SCAN, unlike the real metal; the moments lower that metal by about 40 meV per Sc atom), hcp Mg and fcc Cu.", "Our list of phases has no other structure of this formula, so none was compared."], "structure": {"cell": {"a": 7.192, "c": 3.736}, "sites": [["Sc", "3f", 0.4116, 0, 0], ["Mg", "3g", 0.7487, 0, 0.5], ["Cu", "1a", 0, 0, 0], ["Cu", "2d", "1/3", "2/3", 0.5]], "relaxed_in": "r²SCAN", "before_relaxation": {"source": "a calculated one from the Open Quantum Materials Database", "space_group": "P-62m", "cell": {"a": 7.24, "c": 3.688}, "sites": [["Sc", "3f", 0.4093, 0, 0], ["Mg", "3g", 0.7462, 0, 0.5], ["Cu", "1a", 0, 0, 0], ["Cu", "2d", "1/3", "2/3", 0.5]]}}, "values": {"formation_energy_eV_per_atom": -0.147, "energy_above_hull_meV_per_atom": 42, "cohesive_energy_eV_per_atom": 3.36, "band_gap_eV": 0.0, "states_at_fermi_level_per_eV_per_atom": 0.82, "unenhanced_sommerfeld_coefficient_mJ_per_K2_per_mol_of_atoms": 1.94, "density_g_per_cm3": 3.95, "volume_Å3_per_atom": 18.59, "magnetic_order": "none", "dimensions_of_bonding": 3, "is_polar": false, "nearest_neighbours_Å": {"Mg–Cu": 2.6, "Sc–Cu": 2.86}, "neighbours": {"Sc": "5 Cu (4 at 2.86 and 1 at 2.96 Å) and 6 Mg (2 at 3.06 and 4 at 3.19 Å)", "Mg": "4 Cu (2 at 2.60 and 2 at 2.74 Å), 6 Sc (2 at 3.06 and 4 at 3.19 Å) and 2 Mg at 3.13 Å", "Cu1": "6 Mg at 2.60 Å and 3 Sc at 2.96 Å", "Cu2": "3 Mg at 2.74 Å and 6 Sc at 2.86 Å"}, "shortest_distances_of_other_pairs_Å": {"Sc–Sc": 3.74, "Cu–Cu": 3.74}, "lowest_mixture_of_other_formulas": [{"formula": "Sc2MgCu2", "space_group": "P4/mbm", "share_of_atoms": 0.714, "formation_energy_eV_per_atom": -0.224, "structure_is_by_analogy": true}, {"formula": "ScMg4Cu", "space_group": "Cmmm", "share_of_atoms": 0.286, "formation_energy_eV_per_atom": -0.1, "structure_is_by_analogy": true}], "energy_above_that_mixture_meV_per_atom": 42}, "notes_on_the_results": {"notes": ["The relaxed crystal is itself among the listed phases, one built by analogy with a form of YMgCu.", "No lower state came from starting with parallel or opposed spins."]}, "run_times": {"relaxation_and_ground_state": ["The learned potential PET-MAD, first guess at the structure, which DFT may not use (9 atoms): 10 s on 4 vCPUs (Intel Xeon).", "r²SCAN single point, 9 runs: from 10 s (9 atoms, 250 k-points, light settings) to 40 s (18 atoms, 5×5×5 k-mesh, spin-polarised, light settings) on 4 vCPUs (AMD EPYC), summing to 2.9 min.", "r²SCAN single point, 3 runs (18 atoms, 180 k-points, spin-polarised, light settings): 28 to 30 s each on 16 vCPUs, summing to 87 s.", "r²SCAN relaxation (9 atoms, 250 k-points, 6 steps): 14 s on 4 vCPUs (AMD EPYC).", "r²SCAN relaxation (9 atoms, 637 k-points, 5 steps): 15 s on 16 vCPUs (AMD EPYC).", "r²SCAN single point with band energies (9 atoms, 396 k-points, bands at 132 k-points): 11 s on 16 vCPUs (AMD EPYC).", "Together these used 43 vCPU-minutes."]}}